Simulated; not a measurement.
{"formula": "Ta2Fe3Pt", "space_group": "P6_3/mmc", "property": "magnetic ground state among collinear orders", "method": {"name": "r²SCAN", "program": "dft", "known_error": "On metals of V to Ni other than oxides and halides in our tests, it told rightly whether a magnet has a net moment or is an antiferromagnet in 82 of 96, made strong magnets' net moments 14% too large on average, and gave moments to 13 of 22 that have no magnetic order. Its competing phases and elements may have used any of our builds. Put on one zero, their energies agreed within 0.13 meV per atom in nine of ten, but about one magnetic run in fifty ended in another state."}, "notes": ["The moments are spins alone, and a site's is that within a sphere whose radius is about 0.4 of its atom's shortest bond.", "The values with spin–orbit coupling rest on a further run, with no atom moved and the spins started along c. All the others leave it out.", "r²SCAN puts the magnetic metals Cr, Fe and Co too low in energy beside many of their compounds, so one that has been made can seem unstable, most of all where that element is among its competing phases.", "Plain r²SCAN's moments in the antiferromagnetic metals that we tested were about right where the measured ones are large, but 1 to 2 μB too high where those are about 2 μB or less. Plain r²SCAN also gives moments, small or large, to many metals that have no magnetic order."], "caution": "Some of these results are doubtful; see the notes after them.", "values": {"magnetic_order": "antiferromagnetic", "kind_of_order_is_decided_in_this_method": true, "net_moment_μB_per_formula_unit": 0.0, "site_moments_μB": {"Ta": [0.04, -0.04], "Fe": [2.73, -2.73, 2.65, -2.65]}, "with_spin_orbit": {"sizes_of_spin_moments_μB": {"Fe": 2.67}}, "without_it_on_the_same_k_points": {"sizes_of_spin_moments_μB": {"Fe": 2.67}}, "list_of_orders": [{"order": "the ground state's order (spins opposed in none of the Fe–Fe pairs at 2.35 Å, 2/3 at 2.57 Å and 1/3 at 4.37 Å)", "energy_meV_per_magnetic_atom": -56}, {"order": "spins opposed in none of the Fe–Fe pairs at 2.35 Å, none at 2.57 Å and all at 4.37 Å", "energy_meV_per_magnetic_atom": -46}, {"order": "spins opposed in none of the Fe–Fe pairs at 2.35 Å, 2/3 at 2.57 Å and 2/3 at 4.37 Å", "energy_meV_per_magnetic_atom": -28}, {"order": "spins opposed in none of the Fe–Fe pairs at 2.35 Å, none at 2.57 Å and half at 4.37 Å", "energy_meV_per_magnetic_atom": -24}, {"order": "parallel spins", "energy_meV_per_magnetic_atom": 0}]}, "structure": {"cell": {"a": 4.911, "c": 8.202}, "sites": [["Ta", "4f", "1/3", "2/3", 0.0613], ["Fe", "6h", 0.8264, 0.6528, 0.25], ["Pt", "2a", 0, 0, 0]], "relaxed_in": "r²SCAN", "starting_structure": "a calculated one from the Alexandria database"}, "ground_state": {"method": "r²SCAN", "program": "dft", "energy_above_hull_meV_per_atom": 57}, "notes_on_the_results": {"notes": ["By their coarse meshes of k-points, the list's energies can be several meV off.", "Spins are parallel out to 2.35 Å, and opposed in 2/3 of the Fe–Fe pairs at 2.56 Å.", "This is the lowest state found from 14 collinear starts. The list's distances and energies, per Fe, are from rougher runs with fewer k-points, on the structure relaxed from parallel spins. With the two compared states relaxed and with the full k-points, this state lies 61 meV per Fe below parallel spins. The list leaves out further states, from +58 up.", "In its magnetic order, a distortion strains the crystal by up to 0.5% and shifts atoms by up to 0.02 Å, which is averaged out in the structure that is given."]}}